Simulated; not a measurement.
{"formula": "Ti5Ta5Si6", "space_group": "Amm2", "property": "relaxed structure and formation energy", "method": {"name": "r²SCAN", "program": "dft", "known_error": "On alloys and other crystals with few anions or none in our tests, it missed measured formation enthalpies by 0.05 eV per atom and volumes by 1.5% on average. Its competing phases and elements may have used any of our builds. Put on one zero, their energies agreed within 0.13 meV per atom in nine of ten, but about one magnetic run in fifty ended in another state."}, "notes": ["The values with spin–orbit coupling rest on a further run, with no atom moved. All the others leave it out.", "The hull is built from a list of measured and predicted phases of these elements, in the same method. Most of those were relaxed by a learned potential and then loosely by DFT, which in a few left the potential's cell as it was.", "In our tests the cohesive energies of 22 transition metals missed by 0.4 eV per atom on average, and a compound carries its elements' errors in proportion.", "The states at the Fermi level are averaged over about 0.1 eV.", "A label such as Ti1 counts that element's sites, in the structure's order.", "The formation energy is relative to ω-Ti (lower in r²SCAN than its usual form), bcc Ta and diamond Si.", "Our list of phases has no other structure of this formula, so none was compared."], "values": {"formation_energy_eV_per_atom": -0.704, "energy_above_hull_meV_per_atom": 34, "cohesive_energy_eV_per_atom": 6.4, "band_gap_eV": 0.0, "states_at_fermi_level_per_eV_per_atom": 0.7, "unenhanced_sommerfeld_coefficient_mJ_per_K2_per_mol_of_atoms": 1.66, "density_g_per_cm3": 8.88, "volume_Å3_per_atom": 15.35, "magnetic_order": "none", "formation_energy_with_spin_orbit_eV_per_atom": -0.708, "band_gap_with_spin_orbit_eV": 0.0, "states_at_fermi_level_with_spin_orbit_per_eV_per_atom": 0.68, "dimensions_of_bonding": 3, "is_polar": true, "nearest_neighbours_Å": {"Ti–Ti": 2.52, "Ta–Si": 2.58, "Ti–Si": 2.58}, "neighbours": {"Ti1": "5 Si (2 at 2.60, 1 at 2.71 and 2 at 2.83 Å), 6 Ta (4 at 3.11 and 2 at 3.15 Å) and 4 Ti at 3.22 Å", "Ti2": "3 Ti (1 at 2.52, 1 at 2.55 and 1 at 3.22 Å), 6 Si at 2.58 to 2.64 Å and 5 Ta at 3.04 to 3.28 Å", "Ta1": "5 Si (2 at 2.65, 1 at 2.82 and 2 at 2.88 Å), 6 Ta (2 at 2.96 and 4 at 3.11 Å) and 4 Ti at 3.28 Å", "Ta2": "5 Si at 2.58 to 2.76 Å, 5 Ti (2 at 3.04, 2 at 3.14 and 1 at 3.15 Å) and 5 Ta (2 at 3.11, 2 at 3.14 and 1 at 3.37 Å)", "Ta3": "5 Si at 2.59 to 2.77 Å, 4 Ta (1 at 2.96, 2 at 3.14 and 1 at 3.23 Å) and 6 Ti (2 at 3.11, 2 at 3.12 and 2 at 3.19 Å)", "Si1": "4 Ta (2 at 2.61 and 2 at 2.88 Å), 5 Ti (4 at 2.62 and 1 at 2.71 Å) and 2 Si at 2.91 Å", "Si2": "3 Ta (2 at 2.62 and 1 at 2.82 Å), 6 Ti (4 at 2.63 and 2 at 2.83 Å) and 2 Si at 2.91 Å", "Si3": "4 Ta (1 at 2.58, 1 at 2.64 and 2 at 2.77 Å), 5 Ti (3 at 2.60 and 2 at 2.64 Å) and 2 Si at 2.96 Å", "Si4": "4 Ti (2 at 2.58 and 2 at 2.62 Å), 5 Ta at 2.59 to 2.76 Å and 2 Si at 2.96 Å"}, "lowest_mixture_of_other_formulas": [{"formula": "Ti3Ta3Si4", "space_group": "Amm2", "share_of_atoms": 0.625, "formation_energy_eV_per_atom": -0.772, "structure_is_by_analogy": true}, {"formula": "TiTaSi", "space_group": "Fddd", "share_of_atoms": 0.375, "formation_energy_eV_per_atom": -0.68, "structure_is_from": "Alexandria"}], "energy_above_that_mixture_meV_per_atom": 34}, "structure": {"cell": {"a": 5.064, "b": 13.168, "c": 7.365}, "sites": [["Ti", "2a", 0, 0, 0], ["Ti", "8f", 0.2487, 0.166, 0.2707], ["Ta", "2b", 0.5, 0, 0.5547], ["Ta", "4d", 0, 0.128, 0.6395], ["Ta", "4e", 0.5, 0.1228, 0.8917], ["Si", "2a", 0, 0, 0.3684], ["Si", "2b", 0.5, 0, 0.1724], ["Si", "4d", 0, 0.1964, 0.9673], ["Si", "4e", 0.5, 0.2014, 0.5695]], "relaxed_in": "r²SCAN", "before_relaxation": {"source": "a calculated one from the Alexandria database", "space_group": "Amm2", "cell": {"a": 5.088, "b": 13.215, "c": 7.389}, "sites": [["Ti", "2a", 0, 0, 0], ["Ti", "8f", 0.2487, 0.166, 0.2729], ["Ta", "2b", 0.5, 0, 0.5579], ["Ta", "4d", 0, 0.1276, 0.6416], ["Ta", "4e", 0.5, 0.123, 0.8947], ["Si", "2a", 0, 0, 0.3693], ["Si", "2b", 0.5, 0, 0.1751], ["Si", "4d", 0, 0.1963, 0.9695], ["Si", "4e", 0.5, 0.2012, 0.5721]]}}, "notes_on_the_results": {"notes": ["DFT reaches this structure both by itself and after a learned potential has taken the relaxation's first steps. No distortion of lower symmetry was looked for, except any that an order of spins or orbitals brings, so the crystal may be unstable against one.", "No lower state came from starting with parallel or opposed spins."]}, "run_times": {"relaxation_and_ground_state": ["The learned potential PET-MAD, first guess at the structure, which DFT may not use (16 atoms): 14 s on 4 vCPUs (AMD EPYC).", "r²SCAN single point, 3 runs (16 atoms): from 22 s (144 k-points, light settings) to 32 s (45 k-points, spin-polarised) on 4 vCPUs (AMD EPYC), summing to 86 s.", "r²SCAN single point, 9 runs: from 13 s (16 atoms, 144 k-points, spin-polarised, light settings) to 39 s (32 atoms, 72 k-points, spin-polarised, light settings) on 16 vCPUs (AMD EPYC), summing to 3.0 min.", "r²SCAN relaxation, 2 runs (16 atoms): 14 s (72 k-points, 6 steps) and 34 s (150 k-points, 10 steps) on 16 vCPUs (AMD EPYC).", "r²SCAN single point with band energies (16 atoms, 192 k-points, bands at 172 k-points): 17 s on 16 vCPUs (AMD EPYC).", "r²SCAN single point with density of states (16 atoms, 90 k-points, 720-point k-mesh for the density of states): 18 s on 16 vCPUs (AMD EPYC).", "r²SCAN+SOC single point with density of states (16 atoms, 90 k-points, 720-point k-mesh for the density of states): 57 s on 16 vCPUs (AMD EPYC).", "Together these used 92 vCPU-minutes."]}}